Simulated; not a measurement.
{"formula": "LaY5P6", "space_group": "C2/m", "property": "plasma frequency and Fermi velocity", "method": {"name": "r²SCAN", "program": "The DFT code and BoltzTraP2 26.3.1", "known_error": "In our tests on 28 metals, its plasma frequencies missed the measured ones by 13% in the median and were mostly too high, most of all in the magnets Fe and FeSn, at 1.7 and 2.6 times the measured."}, "notes": ["BoltzTraP2 interpolated the bands from 1568 irreducible k-points. The sums over the Fermi surface are at 300 K, without spin–orbit coupling. The plasma frequency is Drude's, unscreened. All electrons are taken to have one mean free path λ, which isn't calculated. Correlations that make electrons heavier are left out."], "caution": "Some of these results are doubtful; see the notes after them.", "structure": {"cell": {"a": 7.046, "b": 12.203, "c": 7.042, "beta": 109.5}, "sites": [["La", "2a", 0, 0, 0], ["Y", "2d", 0, 0.5, 0.5], ["Y", "4g", 0, 0.333, 0], ["Y", "4h", 0, 0.1656, 0.5], ["P", "4i", 0.2562, 0, 0.7457], ["P", "8j", 0.2446, 0.3295, 0.7453]], "relaxed_in": "r²SCAN", "starting_structure": "a calculated one from the Alexandria database"}, "values": {"plasma_frequency_eV": 1.38, "rms_fermi_velocity_1e5_m_per_s": 5.08, "resistivity_times_mean_free_path_1e-16_ohm_m2": 135, "lowest_plasma_frequency_eV": 1.37, "highest_plasma_frequency_eV": 1.38, "resistivity_times_mean_free_path_along_best_axis_1e-16_ohm_m2": 135, "resistivity_times_mean_free_path_along_worst_axis_1e-16_ohm_m2": 137}, "ground_state": {"method": "r²SCAN", "program": "dft", "energy_above_hull_meV_per_atom": 16, "magnetic_order": "none"}, "notes_on_the_results": {"notes": ["The plasma frequency is 1.37 eV at 19° from c and 1.38 across that direction, with a root mean square of 1.38. On their own k-mesh, these sums have 0.067 states per eV and atom at the Fermi level.", "The resistivity times λ is 137 × 10⁻¹⁶ Ω m² at 8° from [10−1] and 135 across that direction, with a harmonic mean of 135.", "In this method it has few carriers, whose number rests on a slight overlap of the bands, so these figures are only rough."]}, "run_times": {"this_property": ["r²SCAN single point with band energies, 7 runs (12 atoms, 180 k-points): from 12 s (bands at 88 k-points) to 50 s (bands at 1,568 k-points) on 16 vCPUs (AMD EPYC), summing to 2.7 min.", "BoltzTraP2, band interpolation and Boltzmann transport, 4 runs (12 atoms, 5 bands): from 3 s (88 irreducible k-points) to 11 s (1,568 irreducible k-points) on 4 vCPUs (AMD EPYC), summing to 22 s.", "Together these used 45 vCPU-minutes."]}}